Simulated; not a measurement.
{"formula": "RbSr2OsO5", "space_group": "Immm", "property": "effective masses", "method": {"name": "r²SCAN without spin–orbit coupling or phonons, as the bare bands' conductivity masses, averaged over each edge's carriers at 300 K", "program": "The DFT code and BoltzTraP2 26.3.1", "known_error": "We have no test on magnets or on bands as narrow as its holes', whose masses depend strongly on the functional, and whose real carriers often hop as small polarons."}, "notes": ["A carrier's mass is the harmonic mean over directions.", "The distance to the next band is the least at one k-point, among the states within 0.1 eV of the edge.", "The masses are averaged over magnetic domains.", "Spin–orbit coupling on its heavy atoms can change the masses markedly.", "The moments are held in their order, which a real crystal may have lost at 300 K. Another order, even of nearly the same energy, can halve or double a heavy mass.", "The remaining notes are on the crystal's structure and ground state.", "With spin–orbit coupling a gap in r²SCAN is usually too narrow, so it needn't be nearer the real one than the gap without.", "The magnetic orders were compared without spin–orbit coupling, which is strong on Os, and can change which is lowest.", "r²SCAN can choose the wrong magnetic order, or give one to a crystal that really has none."], "caution": "Some of these results are doubtful; see the notes after them.", "structure": {"cell": {"a": 3.897, "b": 6.239, "c": 11.429}, "sites": [["Rb", "2a", 0, 0, 0], ["Sr", "4j", 0.5, 0, 0.2772], ["Os", "2c", 0.5, 0.5, 0], ["O", "2d", 0.5, 0, 0.5], ["O", "8l", 0, 0.2138, 0.3711]], "relaxed_in": "r²SCAN", "starting_structure": "a calculated one from the Alexandria database"}, "values": {"electron_mass_mₑ": 2.0, "electron_masses_by_direction_mₑ": {"along a": 0.75, "along c": 11, "along b": 28}, "electron_density_of_states_mass_mₑ": 7.6, "effective_density_of_conduction_states_at_300_K_per_cm3": 5.3e+20, "distance_to_the_next_conduction_band_of_its_spin_eV": 0.0, "hole_mass_mₑ": 12, "hole_masses_by_direction_mₑ": {"along b": 9.0, "along a": 12, "along c": 19}, "hole_density_of_states_mass_mₑ": 8.2, "effective_density_of_valence_states_at_300_K_per_cm3": 5.9e+20, "distance_to_the_next_valence_band_of_its_spin_eV": 0.03}, "ground_state": {"method": "r²SCAN", "program": "dft", "energy_above_hull_meV_per_atom": 0, "magnetic_order": "antiferromagnetic"}, "notes_on_the_results": {"notes": ["The gap of these bands, 1.34 eV, is well under HSE06's, 2.61, so their edges may be other states than the real ones, or have other shapes.", "The magnetic cell is twice as large as the crystal's primitive cell. That folds the bands, so the next band can be the same one, brought from another wavevector.", "The remaining notes are on the crystal's structure and ground state.", "Without a U, the gap in r²SCAN of a compound with moments on an open d shell can be several times too narrow."]}, "run_times": {"this_property": ["r²SCAN single point with band energies, 5 runs (18 atoms, 150 k-points, spin-polarised): from 24 s (bands at 63 k-points) to 83 s (bands at 320 k-points) on 16 vCPUs, summing to 4.0 min.", "BoltzTraP2, band interpolation and Boltzmann transport (18 atoms, 12 bands, 578 irreducible k-points): 10 s on 4 vCPUs (AMD EPYC).", "Together these used 65 vCPU-minutes."]}}